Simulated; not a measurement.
{"formula": "Sc3Fe7B2", "space_group": "R-3m", "property": "Bader charges", "method": {"name": "r²SCAN, with Bader's analysis of the density", "program": "our DFT code", "known_error": "In our tests on over 100 crystals, our DFT code's and VASP's mean charges of an element differed by 0.01 e in the median, and by about 0.3 e at most, in perchlorates, where our DFT code's match a calculation with all the electrons."}, "notes": ["Sites are numbered by element in the order of the structure's list, and are given only where an element's atoms differ by 0.05 e or more.", "A Bader charge is not an oxidation state: in a salt it's usually smaller, and in an alloy it also counts how the atoms share the space.", "Our own script averages the atoms' charges, and gives any maximum of the density on a bond between two like atoms of a non-metal or metalloid to those atoms.", "Electrons between the atoms, as in an electride, count as an atom's unless the density has a maximum there.", "The remaining notes are on the crystal's structure and ground state.", "r²SCAN puts the magnetic metals Cr, Fe and Co too low in energy beside many of their compounds, so one that has been made can seem unstable, most of all where that element is among its competing phases.", "r²SCAN can give a metal moments that are too large, or that the real one lacks, and can choose the wrong order."], "values": {"mean_charges_e": {"Sc": 1.48, "Fe": -0.4, "B": -0.84}, "charges_of_unlike_sites_e": {"Sc1": 1.54, "Sc2": 1.46, "Fe1": -0.63, "Fe2": -0.36}, "mean_basin_volumes_Å3": {"Sc": 10.9, "Fe": 14.3, "B": 9.8}}, "structure": {"cell": {"a": 4.986, "c": 21.235}, "sites": [["Sc", "3a", 0, 0, 0], ["Sc", "6c", 0, 0, 0.143], ["Fe", "3b", 0, 0, 0.5], ["Fe", "18h", 0.1666, 0.8334, 0.2622], ["B", "6c", 0, 0, 0.3326]], "relaxed_in": "r²SCAN", "starting_structure": "a calculated one from the Alexandria database"}, "ground_state": {"method": "r²SCAN", "program": "our DFT code", "energy_above_hull_meV_per_atom": 49, "magnetic_order": "ferrimagnetic"}, "run_times": {"this_property": ["Our DFT code, r²SCAN single point with Bader charges (12 atoms, 784 k-points, spin-polarised): 33 s on 16 vCPUs (AMD EPYC)."]}}